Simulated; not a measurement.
{"formula": "Sc4TeSe2", "space_group": "Cmcm", "property": "orbital make-up of the electronic states", "method": {"name": "r²SCAN, with Löwdin's projections of the states", "program": "our DFT code", "known_error": "In our tests on 61 crystals, our DFT code and VASP agreed within 0.05 eV on a centre and 1 point on a share nine times in ten, but another choice of orbitals often changes a share by 10 to 60% of itself, and typically moves a centre by 0.1 eV, or by 0.3 for an early metal's d and 0.7 for a metal's p."}, "notes": ["Our DFT code projects the states on free atoms' orbitals, made orthogonal by Löwdin's method, and our own script averages over energy, so counts and shares are approximate.", "A shell's centre is the mean energy of the middle 80% of its filled states, over all its element's atoms, and its marks are the means around their 10% and 90% points. Its count includes its share of the bonds, so a formally empty shell has one too.", "Energies are from the Fermi level, and states are counted down to −17 eV. A shell may have gaps between its marks, so its centre is a mean and needn't be a level. Weight in a distant band can pull a mark far out, and the centre too.", "Densities of states are of both spins, and are converged to about 5%, except beside narrow peaks and in dips. Those at the Fermi level are averaged over about 0.1 eV, so beside a steep edge they take in its tail.", "The rest of the states lies in shells that aren't named, such as most elements' outer s, or in no orbital, as between the atoms. Most metals' empty p shells aren't projected on, so their neighbours' counts and shares take in part of that weight.", "The d shell of Sc is wide enough to take in part of the neighbours' states, so its weight in the filled states and at the Fermi level can be too high.", "These states are calculated without spin–orbit coupling, which would split Se 4p and Te 5p."], "values": {"filled_shells": {"Sc 3d": {"electrons_per_atom": 2.0, "centre_eV": -2.3, "lower_mark_eV": -7.4, "upper_mark_eV": -0.2}, "Te 5s": {"electrons_per_atom": 1.7, "centre_eV": -12.94, "lower_mark_eV": -13.3, "upper_mark_eV": -12.1}, "Te 5p": {"electrons_per_atom": 4.6, "centre_eV": -4.65, "lower_mark_eV": -6.1, "upper_mark_eV": -3.5}, "Se 4p": {"electrons_per_atom": 4.7, "centre_eV": -5.31, "lower_mark_eV": -6.5, "upper_mark_eV": -4.2}}, "states_at_the_fermi_level_per_eV_per_atom": 0.52, "mean_states_per_eV_per_atom_in_ranges_from_the_fermi_level": {"−1.5 to 0 eV": 0.57, "−0.3 to 0 eV": 0.56, "0 to 0.3 eV": 0.5, "0 to 1.5 eV": 0.95}, "shares_at_the_fermi_level_percent": {"Sc 3d": 86, "Se 4p": 3, "Te 5p": 1, "the rest": 10}, "states_at_the_fermi_level_per_eV_per_atom_of_its_element": {"Sc 3d": 0.78, "Te 5s": 0.007, "Te 5p": 0.045, "Se 4p": 0.048}}, "structure": {"cell": {"a": 3.825, "b": 12.649, "c": 12.859}, "sites": [["Sc", "4a", 0, 0, 0], ["Sc", "4c", 0, 0.4232, 0.25], ["Sc", "8f", 0, 0.2722, 0.6241], ["Te", "4c", 0, 0.0975, 0.25], ["Se", "8f", 0, 0.3627, 0.0583]], "relaxed_in": "r²SCAN", "starting_structure": "a calculated one from the Alexandria database"}, "ground_state": {"method": "r²SCAN", "program": "our DFT code", "energy_above_hull_meV_per_atom": 73, "magnetic_order": "none"}, "notes_on_the_results": {"notes": ["Within 1.5 eV of the Fermi level the density of states, per eV and atom and averaged over about 0.1 eV, is highest (1.66) at the upper end of that range. Within 1.5 eV of the Fermi level it is lowest (0.024) at the lower end of that range."]}, "run_times": {"this_property": ["Our DFT code, r²SCAN single point with density of states (14 atoms, 300 k-points, 1,620-point k-mesh for the density of states): 64 s on 16 vCPUs (AMD EPYC)."]}}